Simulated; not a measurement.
{"formula": "LaAu5Al2", "space_group": "Immm", "property": "electric field gradients and quadrupole couplings", "method": {"name": "r²SCAN", "program": "dft", "known_error": "These runs use's own PAW data, which differ from the ground state's."}, "notes": ["The gradients are for atoms at rest. Vzz is the tensor's principal value of largest size. A coupling is the size of eQVzz/h, for the isotope's tabulated quadrupole moment Q (Stone, IAEA, INDC(NDS)-0833, 2021). A site's number counts its element's sites in the structure's order.", "Spin–orbit coupling is left out, which can move the gradients at and beside Au. In our tests it moved some heavy elements' by next to nothing, and Bi's in Bi₂Se₃ by over half."], "caution": "Some of these results are doubtful; see the notes after them.", "values": {"sites": {"La": {"Vzz_1e21_V_per_m2": -9.1, "asymmetry": 0.94, "isotope": "139La", "quadrupole_coupling_size_MHz": 45.3, "highest_NQR_line_MHz": 8.79}, "Au1": {"Vzz_1e21_V_per_m2": 14.5, "asymmetry": 0.86, "Vzz_axis": "along b", "isotope": "197Au", "quadrupole_coupling_size_MHz": 191, "highest_NQR_line_MHz": 107}, "Au2": {"Vzz_1e21_V_per_m2": -17.1, "asymmetry": 0.2, "Vzz_axis": "along b", "isotope": "197Au", "quadrupole_coupling_size_MHz": 226, "highest_NQR_line_MHz": 114}, "Al": {"Vzz_1e21_V_per_m2": 2.38, "asymmetry": 0.53, "isotope": "27Al", "quadrupole_coupling_size_MHz": 8.45, "highest_NQR_line_MHz": 2.41}}}, "structure": {"cell": {"a": 4.199, "b": 7.142, "c": 10.654}, "sites": [["La", "2a", 0, 0, 0], ["Au", "2d", 0.5, 0, 0.5], ["Au", "8l", 0, 0.202, 0.3603], ["Al", "4j", 0.5, 0, 0.2597]], "relaxed_in": "r²SCAN", "starting_structure": "a calculated one from the Alexandria database"}, "ground_state": {"method": "r²SCAN", "program": "dft", "energy_above_hull_meV_per_atom": 52, "magnetic_order": "none"}, "notes_on_the_results": {"notes": ["By Löwdin's projections in the DFT code, Au1's d orbitals hold 9.69 electrons, and dxy + dx²−y² − (dxz + dyz)/2 − dz² is −0.05, with z along the axis of Vzz; Au2's d orbitals hold 9.65 electrons, and dxy + dx²−y² − (dxz + dyz)/2 − dz² is +0.05, with z along the axis of Vzz. These counts move charge from anions to cations, so they compare only between sites with like neighbours, and to about 0.03 electron. A positive imbalance makes Vzz more positive, but uneven p orbitals, which aren't counted, often outweigh it.", "The gradient at Au1 and Au2 is less sure than the known error says. Those of linear gold(I) were 11 to 38% too small, and those of square-planar gold(III) up to 1.9 mm/s off, most of all where the measured one is near zero.", "At La and Al, a coarser mesh of k-points may change the gradient by up to a quarter, or by 0.04 × 10²¹ V/m² where it is small.", "Where the asymmetry is near 1, Vzz's sign and axis say little."]}, "run_times": {"this_property": ["r²SCAN single point with electric field gradients (8 atoms, 2,400 k-points): 1.7 min on 4 vCPUs (Intel Xeon).", "r²SCAN single point with electric field gradients on a coarser k-mesh as a check (8 atoms, 1,215 k-points): 66 s on 4 vCPUs (Intel Xeon).", "r²SCAN single point (8 atoms, 576 k-points): 31 s on 4 vCPUs (AMD EPYC).", "Together these used 13 vCPU-minutes."]}}